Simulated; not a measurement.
{"formula": "LuMgAu2", "space_group": "Fm-3m", "property": "Mössbauer parameters", "of": {"nucleus": "197Au"}, "method": {"name": "r²SCAN", "program": "dft", "known_error": "In our tests on ten salts, and no alloy, its splittings missed the measured ones by 0.4 mm/s on average, and by as much where they were small."}, "notes": ["The parameters are for atoms at rest. They are calculated with harder PAW data than usual. Velocities are for the γ ray of 77.3 keV.", "The line was fitted to shifts from −1.47 to +2.45 mm/s, so one outside that range may be further off.", "The values leave out spin–orbit coupling."], "structure": {"cell": {"a": 6.795}, "sites": [["Lu", "4a", 0, 0, 0], ["Mg", "4b", 0.5, 0.5, 0.5], ["Au", "8c", 0.25, 0.25, 0.25]], "relaxed_in": "r²SCAN", "starting_structure": "a calculated one from the Materials Project"}, "values": {"sites": {"Au": {"isomer_shift_mm_per_s": null, "quadrupole_splitting_mm_per_s": 0}}}, "ground_state": {"method": "r²SCAN", "program": "dft", "energy_above_hull_meV_per_atom": 0, "magnetic_order": "none"}, "notes_on_the_results": {"notes": ["At Au the isomer shift comes out as +5.63 mm/s.", "By Löwdin's projections, Au's d orbitals hold 9.66 electrons. These counts move charge from anions to cations, so they compare only between sites with like neighbours, and to about 0.03 electron.", "The isomer shift is against a source in Pt, from the density at the nucleus by a straight line that is fitted to the measured shifts of 12 sites. It misses those by nearly a fifth of their range, so the shift isn't given as a value."]}, "run_times": {"this_property": ["r²SCAN single point with electric field gradients, 2 runs (4 atoms, 800 eV cutoff): 30 s (17×17×17 k-mesh) and 54 s (23×23×23 k-mesh) on 4 vCPUs (Intel Xeon).", "r²SCAN single point (4 atoms, 14×14×14 k-mesh): 18 s on 4 vCPUs (Intel Xeon).", "Together these used 6.8 vCPU-minutes."]}}